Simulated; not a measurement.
{"series": "O at the N vacancy of GaN in a stack of Si₃N₄ on the polar faces of GaN, by its depth at interface 1, the Ga face, (0001), of GaN under Si₃N₄", "what_changes": "its depth, and with it the local bonds and strain, which differ from site to site", "about": "These values are gathered from the members' own records, and the series may have further members that aren't given here. A pair of members is compared in the methods that have both. The methods disagree on it if two put it in opposite orders, each by more than any stated margin, and it's otherwise too close to tell if one is within that margin. Signs are counted likewise. A percentage is null where the mean size is within the margin. Agreement between methods doesn't show that they're right.", "quantities": [{"quantity": "the binding energy against the free atoms or radicals, in eV, with the Fermi level at mid-gap in GaN", "methods_and_checks": ["Plane-wave PAW DFT, with waves that fade out about a cutoff of 510 eV and end at 561, the one k-point (¼, ¼, ¼) and 0.01 eV of Gaussian smearing. The meta-GGA r²SCAN and the screened hybrid HSE06 each relaxed all the atoms, at a fixed lattice. The learned potential PET-MAD proposed the forms. Each defect is in its lowest held charge, and a group such as OH is whole unless a note says otherwise. A layer's band edges are calculated apart, in the same functional on a k-mesh, and lined up by the potential at its inner atoms. They are the bulk material's, and lack a thin layer's confinement, though a monolayer's are those of the lone sheet. A crystal's have r²SCAN's shift from spin–orbit coupling, which nothing else has, and a glass's lie in the tails of its bands. Against 10 measured activation energies of H₂'s reaction with dangling bonds and of the H's loss, with zero-point terms, HSE06 was 0.35 eV off on average (16% of their size). That missed our marks, but beat predicting no change between like cases. The others' mean misses were: HISS 0.36 eV (17%), r²SCAN 0.39 eV (18%). At the Si and Ge of a channel, its barriers counted from H₂ in the gas were on average 0.33 eV too low (21%), and its energies to free an H atom 0.48 eV too high (18%). Some of the measured barriers count from H₂ dissolved in the oxide, which could move that first error by 0.1 eV (6%) either way. Those are all in Si, SiGe, SiC or SiO₂, and no other material's, passivant's or step's energy was checked. r²SCAN's anharmonic X–H stretches were on average 2.6% from 12 measured ones, some of them on free surfaces. That failed our check, as it did no better between like cases than predicting no change. Against 10 measured levels of dangling bonds at Si and SiC under SiO₂, HSE06 was 0.58 eV off on average (28% of the gap). That failed our check, as it did no better between like cases than predicting no change. On Si its +1/0 levels were on average 0.31 eV too low (28%), and its 0/−1 levels 0.13 eV too high (12%). On SiC those of a C adatom over a second-layer C, which may not be the measured centre, were 2.01 eV too high (62%). On the hollow site, which was tried afterwards, its +1/0 level was 0.43 eV too low (13%), and its 0/−1 level 0.92 eV too high (28%). Against 46 measured levels of main-group defects in bulk crystals, placed in the middle of such stacks' channels, HSE06 gave a value for 43, and was 0.13 eV off on average (7% of the gap). That missed our marks, but beat predicting no change between like cases. Against 24 measured levels of transition metals placed likewise, HSE06 was 0.18 eV off on average (13% of the gap). That passed our check. Against 9 measured levels in insulators, which are less surely assigned, HSE06 gave a value for 7, and was 0.54 eV off on average (8% of the insulator's calculated gap), mostly too low. That missed our marks, but beat predicting no change between like cases. Against 36 measured valence offsets at insulators, HSE06 was 0.73 eV off on average (36% of their size), mostly too low. That missed our marks, but beat predicting no change between like cases. HSE06's isotropic hyperfine couplings were a median of 22% from 9 measured ones. That missed our marks, but beat predicting no change between like cases. For Si₃N₄ on the polar faces of GaN, the HSE06 barrier for holes from amorphous Si₃N₄ into GaN, at its (0001) face, is 0.10 eV (23%) over the median of 4 laboratories' measurements, which span 1.6 eV. For Si₃N₄ on the polar faces of GaN, the HSE06 barrier for holes from GaN into amorphous Si₃N₄, at its (000-1) face, is 0.51 eV (11% of the latter layer's calculated gap) under the median of 2 laboratories' measurements. At the nitride's K centre (a dangling bond on Si with three N behind it), HSE06 had the neutral's spin on that Si, as measured, at 6 of 6 sites, and the measured negative U at 2 of 6 sites (with no value at 1). The mean of its two levels was 1.22 eV too low (27% of the gap). This is no independent check. "], "members": [{"member": "at a depth of 1.4 Å (N133, which was bonded to four Ga)", "note": "At mid-gap HSE06 has the charge +1 when bare, and +1 with the passivant. ", "HSE06": 7.79, "HISS": 8.08, "r²SCAN": 8.12}, {"member": "at a depth of 3.9 Å (N104, which was bonded to four Ga)", "note": "At mid-gap HSE06 has the charge +1 when bare, and +1 with the passivant.", "HSE06": 7.82, "HISS": 8.09, "r²SCAN": 8.15}, {"member": "at a depth of 6.5 Å (N71, which was bonded to four Ga)", "note": "At mid-gap HSE06 has the charge +1 when bare, and +1 with the passivant.", "HSE06": 7.85, "HISS": 8.13, "r²SCAN": 8.17}], "agreement": {"margin": 0.05, "all methods": {"on_each_member's_sign": {"agree": 3, "disagree": 0}, "on_each_pair's_order": {"agree": 0, "disagree": 0, "too_close_to_tell": 3}}, "HISS against HSE06": {"on_each_member's_sign": {"agree": 3, "disagree": 0}, "on_each_pair's_order": {"agree": 0, "disagree": 0, "too_close_to_tell": 3}, "mean_difference": 0.28, "mean_absolute_difference_as_percent_of_the_mean_size": 3.6, "mean_absolute_difference_in_changes_between_members_as_percent_of_their_mean_size": null}, "r²SCAN against HSE06": {"on_each_member's_sign": {"agree": 3, "disagree": 0}, "on_each_pair's_order": {"agree": 0, "disagree": 0, "too_close_to_tell": 3}, "mean_difference": 0.327, "mean_absolute_difference_as_percent_of_the_mean_size": 4.2, "mean_absolute_difference_in_changes_between_members_as_percent_of_their_mean_size": null}}}, {"quantity": "the energy that passivation takes up, in eV, with atoms exchanged with their elements and the Fermi level at mid-gap in GaN", "methods_and_checks": ["Plane-wave PAW DFT, with waves that fade out about a cutoff of 510 eV and end at 561, the one k-point (¼, ¼, ¼) and 0.01 eV of Gaussian smearing. The meta-GGA r²SCAN and the screened hybrid HSE06 each relaxed all the atoms, at a fixed lattice. The learned potential PET-MAD proposed the forms. Each defect is in its lowest held charge, and a group such as OH is whole unless a note says otherwise. A layer's band edges are calculated apart, in the same functional on a k-mesh, and lined up by the potential at its inner atoms. They are the bulk material's, and lack a thin layer's confinement, though a monolayer's are those of the lone sheet. A crystal's have r²SCAN's shift from spin–orbit coupling, which nothing else has, and a glass's lie in the tails of its bands. Against 10 measured activation energies of H₂'s reaction with dangling bonds and of the H's loss, with zero-point terms, HSE06 was 0.35 eV off on average (16% of their size). That missed our marks, but beat predicting no change between like cases. The others' mean misses were: HISS 0.36 eV (17%), r²SCAN 0.39 eV (18%). At the Si and Ge of a channel, its barriers counted from H₂ in the gas were on average 0.33 eV too low (21%), and its energies to free an H atom 0.48 eV too high (18%). Some of the measured barriers count from H₂ dissolved in the oxide, which could move that first error by 0.1 eV (6%) either way. Those are all in Si, SiGe, SiC or SiO₂, and no other material's, passivant's or step's energy was checked. r²SCAN's anharmonic X–H stretches were on average 2.6% from 12 measured ones, some of them on free surfaces. That failed our check, as it did no better between like cases than predicting no change. Against 10 measured levels of dangling bonds at Si and SiC under SiO₂, HSE06 was 0.58 eV off on average (28% of the gap). That failed our check, as it did no better between like cases than predicting no change. On Si its +1/0 levels were on average 0.31 eV too low (28%), and its 0/−1 levels 0.13 eV too high (12%). On SiC those of a C adatom over a second-layer C, which may not be the measured centre, were 2.01 eV too high (62%). On the hollow site, which was tried afterwards, its +1/0 level was 0.43 eV too low (13%), and its 0/−1 level 0.92 eV too high (28%). Against 46 measured levels of main-group defects in bulk crystals, placed in the middle of such stacks' channels, HSE06 gave a value for 43, and was 0.13 eV off on average (7% of the gap). That missed our marks, but beat predicting no change between like cases. Against 24 measured levels of transition metals placed likewise, HSE06 was 0.18 eV off on average (13% of the gap). That passed our check. Against 9 measured levels in insulators, which are less surely assigned, HSE06 gave a value for 7, and was 0.54 eV off on average (8% of the insulator's calculated gap), mostly too low. That missed our marks, but beat predicting no change between like cases. Against 36 measured valence offsets at insulators, HSE06 was 0.73 eV off on average (36% of their size), mostly too low. That missed our marks, but beat predicting no change between like cases. HSE06's isotropic hyperfine couplings were a median of 22% from 9 measured ones. That missed our marks, but beat predicting no change between like cases. For Si₃N₄ on the polar faces of GaN, the HSE06 barrier for holes from amorphous Si₃N₄ into GaN, at its (0001) face, is 0.10 eV (23%) over the median of 4 laboratories' measurements, which span 1.6 eV. For Si₃N₄ on the polar faces of GaN, the HSE06 barrier for holes from GaN into amorphous Si₃N₄, at its (000-1) face, is 0.51 eV (11% of the latter layer's calculated gap) under the median of 2 laboratories' measurements. At the nitride's K centre (a dangling bond on Si with three N behind it), HSE06 had the neutral's spin on that Si, as measured, at 6 of 6 sites, and the measured negative U at 2 of 6 sites (with no value at 1). The mean of its two levels was 1.22 eV too low (27% of the gap). This is no independent check. "], "members": [{"member": "at a depth of 1.4 Å (N133, which was bonded to four Ga)", "note": "At mid-gap HSE06 has the charge +1 when bare, and +1 with the passivant. ", "HSE06": -5.07, "HISS": -5.55, "r²SCAN": -5.29}, {"member": "at a depth of 3.9 Å (N104, which was bonded to four Ga)", "note": "At mid-gap HSE06 has the charge +1 when bare, and +1 with the passivant.", "HSE06": -5.1, "HISS": -5.56, "r²SCAN": -5.32}, {"member": "at a depth of 6.5 Å (N71, which was bonded to four Ga)", "note": "At mid-gap HSE06 has the charge +1 when bare, and +1 with the passivant.", "HSE06": -5.13, "HISS": -5.6, "r²SCAN": -5.35}], "agreement": {"margin": 0.05, "all methods": {"on_each_member's_sign": {"agree": 3, "disagree": 0}, "on_each_pair's_order": {"agree": 0, "disagree": 0, "too_close_to_tell": 3}}, "HISS against HSE06": {"on_each_member's_sign": {"agree": 3, "disagree": 0}, "on_each_pair's_order": {"agree": 0, "disagree": 0, "too_close_to_tell": 3}, "mean_difference": -0.47, "mean_absolute_difference_as_percent_of_the_mean_size": 9.2, "mean_absolute_difference_in_changes_between_members_as_percent_of_their_mean_size": null}, "r²SCAN against HSE06": {"on_each_member's_sign": {"agree": 3, "disagree": 0}, "on_each_pair's_order": {"agree": 1, "disagree": 0, "too_close_to_tell": 2}, "mean_difference": -0.22, "mean_absolute_difference_as_percent_of_the_mean_size": 4.3, "mean_absolute_difference_in_changes_between_members_as_percent_of_their_mean_size": null}}}]}